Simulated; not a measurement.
{"formula": "Ba3SrIn", "space_group": "C2/m", "property": "electric field gradients and quadrupole couplings", "method": {"name": "r²SCAN", "program": "dft", "known_error": "In our tests on 74 crystals, none a known magnet or with a U, 83 quadrupole couplings lay typically 10% from the measured ones, but small ones can be far off, and in four salts with nearly degenerate d orbitals Fe's Mössbauer splittings were mostly 1.6 to 3 times too large."}, "notes": ["The gradients are for atoms at rest. Vzz is the tensor's principal value of largest size. A coupling is the size of eQVzz/h, for the isotope's tabulated quadrupole moment Q (Stone, IAEA, INDC(NDS)-0833, 2021). A site's number counts its element's sites in the structure's order.", "Spin–orbit coupling is left out, which can move the gradients at and beside In. In our tests it moved some heavy elements' by next to nothing, and Bi's in Bi₂Se₃ by over half.", "The gradients are those of the magnetic state, whose order, uneven filling of the orbitals or slight distortion can give a site a gradient or an asymmetry that the structure's symmetry forbids. Where it makes a site's atoms differ, the largest is given. An NQR line leaves out the hyperfine field of that order, which would split it."], "caution": "Some of these results are doubtful; see the notes after them.", "values": {"sites": {"Ba1": {"Vzz_1e21_V_per_m2": -3.16, "asymmetry": 0.67, "isotope": "137Ba", "quadrupole_coupling_size_MHz": 18.1, "highest_NQR_line_MHz": 9.69}, "Ba2": {"Vzz_1e21_V_per_m2": 7.21, "asymmetry": 0.33, "isotope": "137Ba", "quadrupole_coupling_size_MHz": 41.1, "highest_NQR_line_MHz": 20.9}, "Ba3": {"Vzz_1e21_V_per_m2": -4.94, "asymmetry": 0.32, "isotope": "137Ba", "quadrupole_coupling_size_MHz": 28.2, "highest_NQR_line_MHz": 14.3}, "Sr": {"Vzz_1e21_V_per_m2": -1.68, "asymmetry": 0.58, "isotope": "87Sr", "quadrupole_coupling_size_MHz": 12.4, "highest_NQR_line_MHz": 2.0}, "In": {"Vzz_1e21_V_per_m2": 4.39, "asymmetry": 0.52, "Vzz_axis": "along b", "isotope": "115In", "quadrupole_coupling_size_MHz": 81.9, "highest_NQR_line_MHz": 13.4}}}, "structure": {"cell": {"a": 23.221, "b": 4.368, "c": 10.845, "beta": 105.06}, "sites": [["Ba", "4i", 0.0032, 0, 0.1785], ["Ba", "4i", 0.1765, 0, 0.8859], ["Ba", "4i", 0.1948, 0, 0.2984], ["Sr", "4i", 0.4068, 0, 0.459], ["In", "4i", 0.3936, 0, 0.9395]], "relaxed_in": "r²SCAN", "starting_structure": "a calculated one from the Alexandria database"}, "ground_state": {"method": "r²SCAN", "program": "dft", "energy_above_hull_meV_per_atom": 35, "magnetic_order": "antiferromagnetic"}, "notes_on_the_results": {"notes": ["By Löwdin's projections, In's p orbital along the axis of Vzz holds 0.65 electrons, and the two across it 0.79 each on average. These counts move charge from anions to cations, so they compare only between sites with like neighbours, and to about 0.03 electron. In our tests an imbalance of under 0.2 electron followed the gradient poorly.", "At Ba1, Ba2, Ba3 and Sr, a coarser mesh of k-points may change the gradient by up to a quarter, or by 0.04 × 10²¹ V/m² where it is small.", "The remaining notes are on the crystal's structure and ground state.", "Only some starts reach its moments, and DFT often gives such a metal moments that the real one lacks, so this one's may not be real."]}, "run_times": {"this_property": ["r²SCAN single point with electric field gradients, 2 runs (20 atoms, spin-polarised): 20 min (96 k-points) and 71 min (180 k-points) on 32 vCPUs (AMD EPYC).", "r²SCAN single point (20 atoms, 96 k-points, spin-polarised): 18 min on 32 vCPUs (AMD EPYC).", "Together these used 58 vCPU-hours."]}}